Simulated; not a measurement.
{"formula": "C7H8O4", "space_group": "P2_1/c", "property": "spin–orbit splittings at the band edges", "method": {"name": "r²SCAN with spin–orbit coupling", "program": "dft", "known_error": "In our tests on 11 semiconductors with no atom heavier than tellurium, r²SCAN's split-off energies were typically 5% under the measured ones (in Carrier and Wei, arXiv:cond-mat/0403409), while its gaps are usually too narrow, and its spin splittings have had only one test against measurement (Sakano et al., arXiv:1205.3005)."}, "notes": ["The bands, and so the gap, were made self-consistent with spin–orbit coupling, with no atom moved.", "The crystal has an inversion, which with time reversal keeps every level twofold, so no band's spins are split.", "Coordinates of k are in the reciprocal axes of the conventional cell.", "The remaining notes are on the crystal's structure and ground state.", "In a crystal of molecules, the gap in r²SCAN+rVV10 was typically 35 to 45% narrower than by G₀W₀ in our tests."], "values": {"r²SCAN_gap_without_the_coupling_eV": 4.76, "r²SCAN_gap_with_the_coupling_eV": 4.76, "valence_top_at": "zone-boundary point k = (0, 0.5, 0)", "conduction_bottom_at": "zone-boundary point k = (0.5, 0, 0)", "valence_spin_splitting_meV": 0, "valence_spin_splitting_coefficient_α_eV_Å": 0, "conduction_spin_splitting_meV": 0, "conduction_spin_splitting_coefficient_α_eV_Å": 0}, "structure": {"cell": {"a": 9.347, "b": 6.335, "c": 11.26, "beta": 95.21}, "sites": [["C", "4e", 0.0351, 0.0342, 0.3487], ["C", "4e", 0.1933, 0.0587, 0.3466], ["C", "4e", 0.2199, 0.2299, 0.9028], ["C", "4e", 0.2531, 0.032, 0.2231], ["C", "4e", 0.2758, 0.6106, 0.9288], ["C", "4e", 0.3584, 0.6538, 0.7374], ["C", "4e", 0.4136, 0.6455, 0.869], ["H", "4e", 0.1662, 0.0097, 0.1533], ["H", "4e", 0.2119, 0.7552, 0.9245], ["H", "4e", 0.2904, 0.5598, 0.0216], ["H", "4e", 0.3089, 0.1777, 0.2035], ["H", "4e", 0.3009, 0.6973, 0.2194], ["H", "4e", 0.4427, 0.6416, 0.6767], ["H", "4e", 0.4689, 0.712, 0.4024], ["H", "4e", 0.4857, 0.5105, 0.8857], ["O", "4e", 0.0179, 0.6919, 0.0841], ["O", "4e", 0.0475, 0.0971, 0.6925], ["O", "4e", 0.0982, 0.1599, 0.95], ["O", "4e", 0.3261, 0.1239, 0.9167]], "relaxed_in": "r²SCAN+rVV10", "starting_structure": "a measured one from the Crystallography Open Database"}, "ground_state": {"method": "r²SCAN+rVV10", "program": "dft", "energy_above_hull_meV_per_atom": 335, "magnetic_order": "none"}, "notes_on_the_results": {"notes": ["Without the coupling, neither edge is a threefold level that lies clear of the other bands, so no split-off energy is given.", "The remaining notes are on the crystal's structure and ground state.", "Its volume ends 6% smaller than in the measured structure from which it began. The calculation leaves out thermal and zero-point expansion."]}, "run_times": {"this_property": ["r²SCAN single point, 2 runs (76 atoms): 9 s (18 k-points) and 18 s (60 k-points) on 16 vCPUs.", "r²SCAN single point with band energies, 3 runs (76 atoms, 18 k-points): from 8 s (bands at 9 k-points) to 34 s (bands at 50 k-points) on 16 vCPUs (AMD EPYC), summing to 69 s.", "r²SCAN+SOC single point with band energies (76 atoms, 18 k-points, with a search for the band edges over many further k-points): 23 s on 16 vCPUs (AMD EPYC).", "Together these used 32 vCPU-minutes."]}}